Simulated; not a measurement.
{"formula": "MgAl2(PO4)2(OH)2·8H2O", "space_group": "P-1", "property": "band gap under pressure", "method": {"name": "r²SCAN, from cells of slightly less and more volume with the shape and atoms relaxed, at 0 K", "program": "dft", "known_error": "In our tests of r²SCAN on nine mostly stiff crystals without moments, the gap's dE/d ln V was on average 1.0 eV from the measured one and its dE/dP 7 meV per GPa, though a soft crystal's error per GPa can be many times that."}, "notes": ["The remaining notes are on the crystal's structure and ground state.", "The gap in r²SCAN is typically 20 to 30% too narrow, by our tests."], "values": {"gap_slope_with_pressure_meV_per_GPa": 117, "gap_slope_with_log_volume_eV": -7.18, "least_direct_gap_slope_with_log_volume_eV": -7.42, "hydrostatic_bulk_modulus_GPa": 61.5}, "structure": {"cell": {"a": 5.228, "b": 6.937, "c": 10.152, "alpha": 97.16, "beta": 101.46, "gamma": 110.82}, "sites": [["Mg", "1a", 0, 0, 0], ["Al", "1f", 0.5, 0, 0.5], ["Al", "1h", 0.5, 0.5, 0.5], ["H", "2i", 0.0949, 0.5768, 0.2648], ["H", "2i", 0.0795, 0.6538, 0.8177], ["H", "2i", 0.1679, 0.672, 0.5128], ["H", "2i", 0.1839, 0.393, 0.948], ["H", "2i", 0.3092, 0.9416, 0.2033], ["H", "2i", 0.3294, 0.4077, 0.1], ["H", "2i", 0.312, 0.4963, 0.7225], ["H", "2i", 0.392, 0.3049, 0.6753], ["H", "2i", 0.4653, 0.0056, 0.8796], ["P", "2i", 0.0141, 0.925, 0.6673], ["O", "2i", 0.0785, 0.5101, 0.8051], ["O", "2i", 0.0887, 0.9086, 0.8185], ["O", "2i", 0.1278, 0.2971, 0.4264], ["O", "2i", 0.1833, 0.9545, 0.351], ["O", "2i", 0.2529, 0.3149, 0.0101], ["O", "2i", 0.2918, 0.0462, 0.6295], ["O", "2i", 0.3303, 0.9446, 0.1098], ["O", "2i", 0.3552, 0.7087, 0.4967], ["O", "2i", 0.4568, 0.4612, 0.6854]], "relaxed_in": "r²SCAN", "starting_structure": "a measured one from the Crystallography Open Database"}, "ground_state": {"method": "r²SCAN", "program": "dft", "energy_above_hull_meV_per_atom": 0, "band_gap_eV": 5.79, "magnetic_order": "none"}, "notes_on_the_results": {"notes": ["With 2% less and more volume (steps of 0.02 in ln V), and the shape and atoms relaxed, the pressure changes by +1.30 and −1.16 GPa, which is a bulk modulus of 61.5 GPa. Each 1% of volume changes a by 0.20%, b by 0.33% and c by 0.38%, and the angles too.", "The r²SCAN gap changes by +145 meV when squeezed and by −142 meV when stretched, so dE/d ln V is −7.18 eV and dE/dP is 116.8 meV per GPa.", "The least direct gap changes by +150 meV when squeezed and by −147 meV when stretched, so its dE/d ln V is −7.42 eV and its dE/dP is 120.6 meV per GPa."]}, "run_times": {"this_property": ["r²SCAN relaxation in a fixed cell, 11 runs (41 atoms, 126 k-points): from 16 s (1 step) to 52 s (6 steps) on 16 vCPUs (AMD EPYC), summing to 6.8 min.", "r²SCAN single point with band energies, 3 runs (41 atoms, bands at 36 k-points): from 8 s (30 k-points) to 10 s (32 k-points) on 16 vCPUs (AMD EPYC), summing to 27 s.", "Together these used 1.9 vCPU-hours."]}}